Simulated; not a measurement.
{"reaction": "[La(C₅H₇O₂)(H₂O)₇]²⁺ ⇌ [La(C₅H₇O₂)(OH)(H₂O)₅]⁺ + H₂O + H⁺", "what": "Loss of a proton from La(III) with 1 × acetylacetonate, at a net charge of +2", "ligand": {"name": "acetylacetonate", "as_a_neutral_molecule": "C₅H₈O₂", "SMILES_without_its_movable_protons,_and_with_its_donors_numbered": "CC(=[O:1])[CH-:3]C(C)=[O:2]"}, "about": "An equilibrium in water at 25 °C and infinite dilution, of the sort that decides what wet etches, cleans and polishes dissolve and keep in solution. A complex here has one central atom, and is given in its lowest form found, with whatever number of bound waters that has. Ions and ligands are crossed to fill series, so many of these species would really precipitate, polymerise or react further, or form too slowly to be seen, and none of that is considered.", "series": ["Loss of a proton from M(III) with 1 × acetylacetonate, at a net charge of +2", "Loss of a proton from La(III) with 1 × L, at a net charge of +2", "Loss of a proton from La(III) with n × acetylacetonate, at a net charge of +3 − n", "Loss of a proton from La(III) with 1 × acetylacetonate, at a net charge of q"], "method": {"solvent": "There are two models of the water, both inside a continuum. The fuller one gives each solute 12 explicit outer waters, beyond any that are bound to its centre. The other has no outer waters. The continuum has no hydrogen bonds, and hydrates small or highly charged ions too weakly, so without outer waters a reaction that neutralises charge is often too favourable by many powers of ten.", "structures": "The learned potential OrbMol-v2, with a cheap continuum and corrections from DFT, searched the number of bound waters, the donors, the protons' places, the shape and the conformation. The lowest forms were then relaxed in B3LYP-D4 by PySCF, in C-PCM water with SMD's radii, with def2-SVP on H to F, def2-TZVP on heavier atoms (less the main groups' f functions), and diffuse functions on N, chalcogens and halogens. They were ranked by their free energy in ωB97M-V, the main method, less 8 kJ/mol for each bound water, which is our estimate of its gain from outer waters. The lowest was given outer waters, as were any close second and any likely form with one or two more bound waters, which may last only among outer ones. The lowest of those was then taken, by that method and the potential's vibrations, or by DFT's own where those were in doubt. It's used in every method. The model with no outer waters uses the form from which that cluster was begun, which needn't be its own lowest. Except under its clusters, a species is described below as it is with no outer waters.", "outer_waters": "The learned potential searched about 250 arrangements of the outer waters on that form, and B3LYP-D4 relaxed the whole of the likeliest cluster in which the solute keeps its protons and ligands. Its vibrations are from one-sided differences of DFT's forces, less the potential's estimate of their anharmonic error. A solute X has the chemical potential of X(H₂O)₁₂, less that of (H₂O)₁₂ at a twelfth of the liquid's concentration. One minimum so stands for the liquid's many arrangements. Bound waters may come off as it relaxes, which leaves more than 12 outer ones, and those further ones are subtracted at water's own chemical potential. The solute's conformation isn't searched again among the waters, so it may keep an inner hydrogen bond that they would really open. A free ligand, or an ion with only water's ligands, usually has the mean of two or three independent searches. Any CCSD(T) value with outer waters is ωB97M-V's, plus what CCSD(T) changes in the reaction without them, in which each proton is for this counted as H₃O⁺ less H₂O. There is none if a species has another form among the waters.", "free_energies": "All methods share the terms for nuclear motion: a rigid rotor with B3LYP-D4's unscaled harmonic vibrations, from differences of its forces, with Grimme's free-rotor entropy for modes under about 100 cm⁻¹. Small imaginary wavenumbers, which waters' nearly free turns often give, count as real. The terms include the spin's multiplicity and the symmetry number, which for a complex and its clusters is that of its donors on the nearest ideal polyhedron, halved if it's chiral and its ligand isn't. A linear complex has the whole molecule's, if that is larger. Other forms, conformers and orbital degeneracy aren't counted. Solutes are at 1 mol/L, and water is the pure liquid.", "stand_ins": "So it searched again, with a closed-shell element standing in for the centre, for the forms and outer waters of [La(C₅H₇O₂)(H₂O)₇]²⁺, and for the forms and outer waters of [La(C₅H₇O₂)(OH)(H₂O)₄]⁺. DFT relaxed both results with the real element, and the second was taken if it was clearly lower or a new form.", "energies": "Final energies are single points by PySCF, in the def2-TZVPD basis with density fitting, in SMD's continuum of water at 25 °C, with SMD18's radii for Br and I and at least 2 Å for each metal. Elements past Kr have def2's scalar-relativistic core potentials, and there is no other relativity, no spin–orbit coupling and no counterpoise correction. The second continuum is C-PCM, with 1.2 times the van der Waals radii (1.32 Å for H, and at least 2.4 Å for metals) and no surface tensions. The values in a vacuum are on the same structures. There most ions with two or more negative charges don't bind their last electrons, which only the basis holds in.", "water": "With outer waters, a water molecule's chemical potential is the step from (H₂O)₁₂ to (H₂O)₁₃, by the means of about 16 searches of each. Without them, it's that of one molecule in the continuum, at 55.34 mol/L.", "protons": "With outer waters, the proton's chemical potential is calculated, as the step from (H₂O)₁₂ to H⁺(H₂O)₁₂. Without them it isn't calculated: its hydration free energy is −1112.5 kJ/mol, which Tissandier and colleagues derived from measurements (as given by Kelly, Cramer and Truhlar, J. Phys. Chem. B 111, 408).", "properties": "Charges, spins and Wiberg's bond orders are of ωB97M-V's orbitals in SMD, in intrinsic atomic orbitals that are built on the free atoms' Hartree–Fock orbitals. The frontier levels are that calculation's too, where the lowest empty one is often a diffuse state, and the dipole is about the centre of mass.", "tests": "Of 464 species that were searched again with twice the starts, 13 came out over 14 kJ/mol lower with outer waters, which is 2.5 powers of ten in a constant, and 13 as much higher. The largest fall was 25 kJ/mol. Of 925 searches of outer waters on ions that had several, 1 ended over 25 kJ/mol above their middle one, or the lower of two. Such a stray is left out, but wouldn't be noticed in a complex with a ligand, which nearly always has only one. In 189 reactions with no outer waters, ωB97M-V/def2-QZVPPD was 2.9 kJ/mol from the main method on average (4.2% of their free energies' mean size). In 189 reactions with no outer waters, ωB97M-V by Psi4 was 0.9 kJ/mol from the main method on average (1.3% of their free energies' mean size).", "runs": "The runs below include those on rival forms, whose warnings needn't apply to the forms that are used."}, "results": [{"model": "with 12 outer waters", "equation": "[La(C₅H₇O₂)(H₂O)₇]²⁺ ⇌ [La(C₅H₇O₂)(OH)(H₂O)₅]⁺ + H₂O + H⁺", "known_error": "Against 183 pKa values of complexes and oxoacids that were measured, or follow from measured constants, ωB97M-V's values with 12 outer waters were 1.6 powers of ten off on average (26% of their mean size), with a mean error of −0.3. The other methods' average misses were: PBE0-D3(BJ) 2.2, r²SCAN-D4 2.6, CCSD(T) 2.1 (on 81). Between like-charged cases that differ only in the ion or the ligand, the 1548 changes were off by 55% of their measured mean size, and 90% of the 1221 of a power of ten or more had the right sign. Within one oxidation state, the 563 changes were off by 80% of their measured mean size, and 85% of the 362 of a power of ten or more had the right sign. The check of ωB97M-V, whose marks were 2 powers of ten, 50% and 85%, was missed. For the 27 with this case's charges, the mean error was −0.4, with a standard deviation of 1.6. Too few have this ion or this ligand to give an error for those.", "scatter": "Independent searches of one solute's outer waters scatter by about 6 kJ/mol, which here is a standard deviation of about 1.4 in the value.", "pKa": {"ωB97M-V": 11.6, "PBE0-D3(BJ)": 8.4, "r²SCAN-D4": 8.9}, "agreement": "The 3 methods agree in sign, and span 3.2, or 28% of ωB97M-V's value. They share the structures and the model of the water, whose errors aren't in that spread."}, {"model": "with no outer waters", "equation": "[La(C₅H₇O₂)(H₂O)₇]²⁺ ⇌ [La(C₅H₇O₂)(OH)(H₂O)₄]⁺ + 2 H₂O + H⁺", "known_error": "Against 184 pKa values of complexes and oxoacids that were measured, or follow from measured constants, ωB97M-V's values with no outer waters were 3.7 powers of ten off on average (61% of their mean size), with a mean error of −1.6. The other methods' average misses were: PBE0-D3(BJ) 3.7, r²SCAN-D4 3.6, LC-ωPBE-D3(BJ) 3.8, CCSD(T) 4.3 (on 98). Between like-charged cases that differ only in the ion or the ligand, the 1583 changes were off by 91% of their measured mean size, and 87% of the 1256 of a power of ten or more had the right sign. Within one oxidation state, the 564 changes were off by 118% of their measured mean size, and 85% of the 363 of a power of ten or more had the right sign. The check of ωB97M-V, whose marks were 2 powers of ten, 50% and 85%, was missed. For the 27 with this case's charges, the mean error was −3.1, with a standard deviation of 2.6. Too few have this ion or this ligand to give an error for those.", "pKa": {"ωB97M-V": 11.5, "PBE0-D3(BJ)": 12.8, "r²SCAN-D4": 13.3, "LC-ωPBE-D3(BJ)": 12.9}, "agreement": "The 4 methods agree in sign, and span 1.8, or 16% of ωB97M-V's value. They share the structures and the model of the water, whose errors aren't in that spread.", "in_another_continuum": {"ωB97M-V in C-PCM": 11.7}}], "free_energy's_parts_kJ_per_mol": {"ωB97M-V energy in a vacuum": 909.4, "ωB97M-V SMD solvation": 378.2, "the protons' cited hydration": -1112.5, "B3LYP-D4 nuclear motion, with spin and symmetry": -109.2, "total with no outer waters": 65.8, "ωB97M-V change to the model with outer waters": 0.2, "total with 12 outer waters": 66.1}, "species": [{"species": "[La(C₅H₇O₂)(H₂O)₇]²⁺", "spin": "singlet", "coordination_number": 9, "shape": "tricapped trigonal prismatic", "bonds_to_the_centre": [{"donor": "carbonyl O of C₅H₇O₂", "B3LYP-D4_lengths_Å": [2.485, 2.524], "ωB97M-V_bond_orders": [0.36, 0.33]}, {"donor": "H₂O", "B3LYP-D4_lengths_Å": [2.662, 2.679, 2.681, 2.683, 2.684, 2.69, 2.696], "ωB97M-V_bond_orders": [0.23, 0.23, 0.24, 0.23, 0.23, 0.23, 0.22]}], "ωB97M-V_charges_e": {"La": 1.67, "C₅H₇O₂": -0.55, "H₂O, on average": 0.13}, "most_positive_proton": {"on": "O", "ωB97M-V_charge_e": 0.424, "B3LYP-D4_bond_length_Å": 0.97}, "ωB97M-V_levels_eV": {"highest filled": -8.742, "lowest empty": 0.285}, "ωB97M-V_dipole_D": 11.24, "ωB97M-V_SMD_solvation_energy_kJ_per_mol": -842.2, "B3LYP-D4_zero_point_energy_kJ_per_mol": 722.2, "symmetry_number": 0.5, "searched": {"relaxations by the learned potential": 880, "constitutions ranked by DFT": 112, "forms that DFT began to relax": 19}, "other_forms": [{"form": "[La(C₅H₇O₂)(H₂O)₆]²⁺", "spin": "singlet", "shape": "square antiprismatic", "donors": {"carbonyl O of C₅H₇O₂": 2, "H₂O": 6}, "free_energy_above_it_with_no_outer_waters_kJ_per_mol": {"ωB97M-V": 0.5, "PBE0-D3(BJ)": -4.0, "r²SCAN-D4": 2.7, "LC-ωPBE-D3(BJ)": -5.6}}, {"form": "[La(C₅H₇O₂)(H₂O)₅]²⁺", "spin": "singlet", "shape": "capped octahedral", "donors": {"carbonyl O of C₅H₇O₂": 2, "H₂O": 5}, "free_energy_above_it_with_no_outer_waters_kJ_per_mol": {"ωB97M-V": 9.4, "PBE0-D3(BJ)": 1.2, "r²SCAN-D4": 13.4, "LC-ωPBE-D3(BJ)": -0.8}}], "B3LYP-D4_harmonic_wavenumbers_cm⁻¹": "9 30 32 45 56 63 66 71 75 76 81 84 88 92 93 103 107 112 116 120 131 143 156 160 162 167 182 192 197 202 210 218 220 228 237 242 254 269 284 290 305 310 330 354 362 365 375 379 389 415 429 514 537 576 656 676 809 950 950 1023 1023 1034 1035 1217 1278 1352 1356 1384 1423 1423 1430 1446 1546 1556 1563 1566 1567 1569 1573 1577 1602 3030 3031 3105 3106 3151 3151 3213 3696 3741 3756 3756 3758 3763 3765 3819 3826 3834 3835 3838 3842 3845", "B3LYP-D4_atoms_Å": "La 0.000 0.000 0.000; C -4.632 -1.164 -0.846; C -3.223 -0.773 -1.220; O -2.486 -0.338 -0.275; C -2.812 -0.896 -2.565; C -1.576 -0.465 -3.094; C -1.344 -0.571 -4.582; O -0.624 0.029 -2.405; H -4.597 -1.933 -0.056; H -5.208 -1.544 -1.700; H -5.148 -0.288 -0.421; H -3.542 -1.291 -3.271; H -0.436 -1.168 -4.765; H -1.155 0.436 -4.990; H -2.191 -1.023 -5.114; O 1.153 2.110 -1.144; O 1.558 -1.555 1.547; O 2.134 -0.963 -1.313; O -0.495 -2.579 -0.549; O 1.296 1.387 1.892; O -1.357 2.223 0.629; O -1.372 -0.652 2.227; H 1.056 2.074 -2.109; H 2.108 2.189 -0.990; H 1.162 -1.725 2.415; H 1.735 -2.434 1.176; H 2.119 -0.731 -2.255; H 2.995 -0.651 -0.992; H 0.276 -3.050 -0.902; H -1.180 -2.678 -1.230; H 1.327 2.352 1.795; H 2.214 1.119 2.058; H -1.043 3.010 0.157; H -2.276 2.103 0.341; H -1.377 0.003 2.942; H -2.259 -0.607 1.827", "forms_compared_with_outer_waters": {"about": "Each is from its own search, and as DFT left it. Their free energies are by ωB97M-V and the learned potential's vibrations, and are unsure by about 10 kJ/mol. ", "forms": [{"form": "[La(C₅H₇O₂)(H₂O)₇]²⁺", "spin": "singlet", "shape": "capped square antiprismatic", "donors": {"carbonyl O of C₅H₇O₂": 2, "H₂O": 7}, "free_energy_kJ_per_mol": 0}, {"form": "[La(C₅H₇O₂)(H₂O)₆]²⁺", "spin": "singlet", "shape": "square antiprismatic", "donors": {"carbonyl O of C₅H₇O₂": 2, "H₂O": 6}, "free_energy_kJ_per_mol": 11}]}, "its_clusters_with_outer_waters": [{"hydrogen_bonds_given_to_the_outer_waters": 11, "hydrogen_bonds_taken_from_them": 7, "ωB97M-V_charge_on_them_e": 0.27, "B3LYP-D4_bonds_to_the_centre_Å": {"carbonyl O of C₅H₇O₂": [2.538, 2.558], "H₂O": [2.635, 2.647, 2.669, 2.692, 2.703, 2.747, 2.758]}, "ωB97M-V_chemical_potential_less_that_with_no_outer_waters_kJ_per_mol": -5.5}], "the_first_cluster's_B3LYP-D4_atoms_Å": "La 0.000 0.000 0.000; C -4.615 -1.413 -0.707; C -3.220 -1.017 -1.126; O -2.511 -0.420 -0.252; C -2.796 -1.306 -2.443; C -1.610 -0.846 -3.046; C -1.395 -1.083 -4.519; O -0.689 -0.203 -2.434; H -4.562 -2.009 0.218; H -5.145 -1.980 -1.483; H -5.189 -0.501 -0.473; H -3.499 -1.840 -3.082; H -0.416 -1.565 -4.672; H -1.360 -0.110 -5.036; H -2.184 -1.699 -4.969; O 1.496 2.070 -1.013; O 1.856 -1.494 1.276; O 2.030 -0.906 -1.634; O -0.553 -2.601 -0.236; O 1.149 1.416 1.902; O -1.359 2.265 -0.169; O -1.159 -0.475 2.383; H 1.328 2.064 -1.985; H 2.430 1.779 -0.907; H 1.540 -1.728 2.186; H 1.994 -2.336 0.794; H 1.750 -0.672 -2.533; H 2.817 -0.341 -1.439; H 0.256 -3.110 -0.466; H -1.190 -2.783 -0.945; H 0.722 2.235 2.234; H 1.645 1.054 2.668; H -0.875 3.069 0.114; H -2.215 2.237 0.321; H -1.459 0.369 2.811; H -1.966 -0.993 2.242; O 0.638 1.792 -3.601; H 1.134 1.601 -4.410; H 0.207 0.941 -3.321; O -0.735 5.670 -1.939; H -0.139 6.053 -2.600; H -1.074 4.831 -2.346; O 0.498 4.372 0.150; H 0.991 3.637 -0.286; H 0.116 4.915 -0.581; O 0.886 -1.707 3.804; H 0.083 -1.266 3.447; H 1.478 -0.973 4.072; O -3.661 1.654 1.179; H -3.387 0.783 0.811; H -3.221 1.709 2.054; O 2.726 0.404 3.975; H 3.457 0.216 3.341; H 3.085 1.020 4.631; O -0.126 3.769 2.704; H 0.056 4.150 1.810; H 0.345 4.325 3.342; O -2.004 1.890 3.413; H -1.369 2.619 3.213; H -2.234 1.978 4.350; O 2.007 -3.442 -0.699; H 2.549 -4.169 -1.037; H 2.194 -2.648 -1.253; O 4.216 -0.262 1.735; H 3.401 -0.798 1.541; H 4.937 -0.904 1.819; O 3.960 0.840 -0.762; H 4.791 1.069 -1.204; H 4.200 0.510 0.139; O -1.640 3.227 -2.799; H -1.629 2.817 -1.905; H -0.873 2.813 -3.249"}, {"species": "[La(C₅H₇O₂)(OH)(H₂O)₄]⁺", "spin": "singlet", "coordination_number": 7, "shape": "distorted pentagonal bipyramidal", "opposite_each_other": ["H₂O and OH"], "bonds_to_the_centre": [{"donor": "carbonyl O of C₅H₇O₂", "B3LYP-D4_lengths_Å": [2.487, 2.494], "ωB97M-V_bond_orders": [0.36, 0.36]}, {"donor": "OH", "B3LYP-D4_lengths_Å": [2.305], "ωB97M-V_bond_orders": [0.74]}, {"donor": "H₂O", "B3LYP-D4_lengths_Å": [2.658, 2.66, 2.699, 2.702], "ωB97M-V_bond_orders": [0.24, 0.24, 0.21, 0.22]}], "ωB97M-V_charges_e": {"La": 1.65, "C₅H₇O₂": -0.57, "H₂O, on average": 0.13, "OH": -0.59}, "most_positive_proton": {"on": "O", "ωB97M-V_charge_e": 0.426, "B3LYP-D4_bond_length_Å": 0.97}, "ωB97M-V_levels_eV": {"highest filled": -8.647, "lowest empty": 0.358}, "ωB97M-V_dipole_D": 15.53, "ωB97M-V_SMD_solvation_energy_kJ_per_mol": -402.4, "B3LYP-D4_zero_point_energy_kJ_per_mol": 561.2, "symmetry_number": 1, "searched": {"relaxations by the learned potential": 440, "constitutions ranked by DFT": 64, "forms that DFT began to relax": 18}, "other_forms": [{"form": "[La(C₅H₇O₂)(OH)(H₂O)₃]⁺", "spin": "singlet", "shape": "trigonal prismatic", "donors": {"carbonyl O of C₅H₇O₂": 2, "OH": 1, "H₂O": 3}, "free_energy_above_it_with_no_outer_waters_kJ_per_mol": {"ωB97M-V": 3.6, "PBE0-D3(BJ)": -1.4, "r²SCAN-D4": 2.4, "LC-ωPBE-D3(BJ)": -0.6}}, {"form": "[La(C₅H₇O₂)(OH)(H₂O)₂]⁺", "spin": "singlet", "shape": "trigonal bipyramidal", "donors": {"carbonyl O of C₅H₇O₂": 2, "OH": 1, "H₂O": 2}, "free_energy_above_it_with_no_outer_waters_kJ_per_mol": {"ωB97M-V": 3.0, "PBE0-D3(BJ)": -4.8, "r²SCAN-D4": 3.2, "LC-ωPBE-D3(BJ)": -5.1}}], "B3LYP-D4_harmonic_wavenumbers_cm⁻¹": "15i 30 33 43 54 56 62 72 74 76 84 85 94 96 101 104 110 116 164 165 173 192 201 209 217 218 219 226 232 236 246 256 312 321 352 353 386 400 412 535 574 654 676 805 949 950 1024 1024 1034 1035 1217 1276 1354 1357 1381 1424 1425 1430 1445 1547 1560 1562 1570 1570 1600 3030 3030 3104 3104 3149 3150 3211 3761 3762 3762 3764 3838 3840 3840 3844 3872", "B3LYP-D4_atoms_Å": "La 0.000 0.000 0.000; C 3.507 0.779 -3.258; C 2.652 1.106 -2.057; O 1.811 0.216 -1.701; C 2.831 2.348 -1.412; C 2.146 2.789 -0.260; C 2.480 4.147 0.311; O 1.250 2.121 0.355; H 2.855 0.560 -4.120; H 4.198 1.590 -3.521; H 4.085 -0.137 -3.050; H 3.581 3.020 -1.829; H 3.263 4.666 -0.257; H 2.805 4.031 1.358; H 1.569 4.767 0.322; O -2.408 -1.164 0.388; O 1.046 -1.437 1.468; O -0.591 -1.595 -2.043; O -1.543 1.560 -1.571; O -1.318 1.376 1.855; H -3.160 -0.706 -0.020; H -2.662 -1.279 1.317; H 1.434 -2.043 2.109; H -1.523 -1.778 -2.239; H -0.185 -1.374 -2.896; H -1.535 1.326 -2.512; H -1.346 2.510 -1.550; H -2.287 1.369 1.803; H -1.074 2.311 1.949", "forms_compared_with_outer_waters": {"about": "Each is from its own search, and as DFT left it. Their free energies are by ωB97M-V and the learned potential's vibrations, and are unsure by about 10 kJ/mol. ", "forms": [{"form": "[La(C₅H₇O₂)(OH)(H₂O)₅]⁺", "spin": "singlet", "shape": "dodecahedral", "donors": {"carbonyl O of C₅H₇O₂": 2, "H₂O": 5, "OH": 1}, "free_energy_kJ_per_mol": 0}, {"form": "[La(C₅H₇O₂)(OH)(H₂O)₄]⁺", "spin": "singlet", "shape": "capped trigonal prismatic", "donors": {"carbonyl O of C₅H₇O₂": 2, "H₂O": 4, "OH": 1}, "free_energy_kJ_per_mol": 4}]}, "its_clusters_with_outer_waters": [{"its_form_in_this_cluster": {"form": "[La(C₅H₇O₂)(OH)(H₂O)₅]⁺", "spin": "singlet", "shape": "dodecahedral", "donors": {"carbonyl O of C₅H₇O₂": 2, "H₂O": 5, "OH": 1}}, "hydrogen_bonds_given_to_the_outer_waters": 9, "hydrogen_bonds_taken_from_them": 8, "ωB97M-V_charge_on_them_e": 0.01, "B3LYP-D4_bonds_to_the_centre_Å": {"carbonyl O of C₅H₇O₂": [2.532, 2.545], "OH": [2.447], "H₂O": [2.675, 2.681, 2.69, 2.697, 2.753]}, "ωB97M-V_chemical_potential_less_that_with_no_outer_waters_kJ_per_mol": -30.4}], "the_first_cluster's_B3LYP-D4_atoms_Å": "La 0.000 0.000 0.000; C 4.558 1.331 0.944; C 3.363 0.416 1.027; O 2.462 0.574 0.133; C 3.309 -0.556 2.045; C 2.337 -1.571 2.152; C 2.488 -2.626 3.218; O 1.323 -1.680 1.381; H 4.216 2.379 0.960; H 5.067 1.173 -0.021; H 5.275 1.167 1.759; H 4.133 -0.579 2.757; H 2.568 -3.616 2.738; H 3.365 -2.462 3.856; H 1.578 -2.643 3.840; O -1.773 -1.235 1.706; O -0.347 1.455 1.937; O -1.089 -2.257 -0.978; O -2.673 2.489 1.198; O 0.343 2.516 -0.859; O 0.561 -0.006 -2.638; O -2.346 0.871 -0.947; H -1.580 -0.881 2.615; H -1.490 -2.173 1.718; H 0.274 2.190 2.041; H -0.811 -2.498 -1.895; H -0.884 -3.005 -0.380; H -3.427 2.139 1.722; H -1.819 2.104 1.572; H 0.730 2.544 -1.747; H -0.428 3.136 -0.882; H -0.121 0.566 -3.061; H 1.421 0.474 -2.722; H -2.984 0.126 -1.042; H -2.647 1.459 -0.208; O -1.098 0.022 3.989; H -0.759 0.673 3.298; H -1.920 0.421 4.351; O -1.684 1.326 -3.515; H -2.000 1.365 -2.578; H -1.758 2.223 -3.872; O -3.691 -1.469 -1.516; H -2.838 -1.886 -1.250; H -3.590 -1.359 -2.490; O -1.810 4.213 -0.716; H -2.387 4.161 -1.493; H -2.270 3.685 -0.020; O -4.335 -1.422 -6.490; H -4.900 -0.664 -6.711; H -3.770 -1.539 -7.270; O -0.453 -3.662 1.290; H 0.333 -3.068 1.426; H -0.267 -4.495 1.746; O -0.452 -2.402 -3.626; H -1.321 -2.037 -3.913; H 0.077 -1.598 -3.429; O -3.535 1.049 4.922; H -4.045 1.155 4.083; H -3.464 1.944 5.287; O 2.984 1.252 -2.432; H 2.975 2.212 -2.568; H 2.890 1.127 -1.454; O -4.457 -1.097 1.228; H -3.491 -1.182 1.428; H -4.486 -1.131 0.253; O -2.882 -1.106 -4.149; H -2.538 -0.187 -4.095; H -3.388 -1.171 -4.991; O -4.797 1.260 2.487; H -4.778 0.400 1.985; H -5.704 1.595 2.419"}], "run_times": ["a search by a learned potential (OrbMol-v2, with a cheap continuum), with single points and forces by B3LYP-D4 in C-PCM water in PySCF, 3 runs (38 to 42 atoms): 1,471 to 1,547 s each on 16 vCPUs (AMD EPYC).", "relaxation of the likeliest forms by B3LYP-D4 in C-PCM water, in PySCF, 4 runs (35 to 39 atoms): 2,103 to 3,785 s each on 16 vCPUs (AMD EPYC, Intel Xeon).", "relaxation of the likeliest forms by B3LYP-D4 in C-PCM water, in PySCF, 2 runs (26 to 27 atoms): 266 to 410 s each on 8 vCPUs (AMD EPYC, Intel Xeon).", "a search by a learned potential (OrbMol-v2, with a cheap continuum and a closed-shell stand-in for the centre), with single points and forces by B3LYP-D4 in C-PCM water in PySCF, 3 runs (38 to 39 atoms): 1,085 to 2,333 s each on 16 vCPUs (AMD EPYC).", "a search by a learned potential (OrbMol-v2, with a cheap continuum), with single points by B3LYP-D4 in C-PCM water in PySCF (3 atoms): 18 s on 8 vCPUs (AMD EPYC).", "relaxation of the likeliest forms by B3LYP-D4 in C-PCM water, in PySCF (3 atoms): 17 s on 4 vCPUs (AMD EPYC).", "vibrations by B3LYP-D4 in C-PCM water, in PySCF (3 atoms): 5 s on 4 vCPUs (AMD EPYC).", "def2-TZVPD single points in PySCF, in four functionals in SMD water, and in ωB97M-V also in C-PCM and a vacuum, 8 runs (3 to 27 atoms): 11 to 1,600 s each on 4 vCPUs (AMD EPYC, Intel Xeon).", "def2-TZVPD single points in PySCF, in four functionals in SMD water, and in ωB97M-V also in C-PCM and a vacuum, 6 runs (29 to 39 atoms): 636 to 1,855 s each on 8 vCPUs (AMD EPYC, Intel Xeon).", "vibrations by B3LYP-D4 in C-PCM water, in PySCF (36 atoms): 1,839 s on 32 vCPUs (AMD EPYC).", "vibrations by B3LYP-D4 in C-PCM water, in PySCF, 6 runs (23 to 33 atoms): 646 to 2,732 s each on 16 vCPUs (AMD EPYC, Intel Xeon).", "a search of outer waters by a learned potential (OrbMol-v2, with a cheap continuum), 4 runs (65 to 72 atoms): 1,394 to 1,638 s each on 32 vCPUs (AMD EPYC).", "relaxation with outer waters by B3LYP-D4 in C-PCM water, in PySCF, 8 runs (65 to 72 atoms): 914 to 2,418 s each on 32 vCPUs (AMD EPYC, Intel Xeon).", "a search of outer waters by a learned potential (OrbMol-v2, with a cheap continuum), with a closed-shell stand-in for the centre, 4 runs (65 to 72 atoms): 2,051 to 2,955 s each on 32 vCPUs (AMD EPYC).", "def2-TZVPD single points in PySCF, in three functionals in SMD water (72 atoms): 1,851 s on 60 vCPUs (AMD EPYC).", "def2-TZVPD single points in PySCF, in three functionals in SMD water, 3 runs (65 to 71 atoms): 1,814 to 3,246 s each on 32 vCPUs (AMD EPYC, Intel Xeon).", "vibrations with outer waters by B3LYP-D4 in C-PCM water, in PySCF, 10 runs (71 to 72 atoms): 2,709 to 7,259 s each on 32 vCPUs (AMD EPYC, Intel Xeon).", "a search for forms with more bound waters by a learned potential (OrbMol-v2, with a cheap continuum), with single points by B3LYP-D4 in C-PCM water in PySCF (35 atoms): 345 s on 8 vCPUs (AMD EPYC)."]}